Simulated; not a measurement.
{"formula": "BiVO2(SeO3)2", "space_group": "P2_1/c", "property": "relaxed structure and ground state", "method": {"name": "PBEsol", "program": "dft", "in_general": "The crystal is relaxed with density functional theory in a plane-wave PAW code, using PBEsol, a GGA functional, with spin. DFT starts from a learned potential's guess (PET-MAD or PET-OMat) where that lies near the starting structure, and from the starting structure too where the guess goes far. A few collinear magnetic orders are tried wherever a moment survives, and the relaxation keeps the starting symmetry unless such an order lowers it. All this is at 0 K, for perfectly ordered crystals, without zero-point energy, spin–orbit coupling, a Hubbard U or long-range dispersion forces.", "caveats": ["Spin–orbit coupling, which is left out, may narrow this gap. In our tests on 266 insulators with bismuth, pooled over methods from PBE and r²SCAN to hybrids and G₀W₀, it took 0.45 eV off the gap in the median, and up to 1.7."]}, "structure": {"cell": {"a": 6.8, "b": 7.123, "c": 27.094, "beta": 90.5}, "sites": [["Bi", "4e", 0.0729, 0.2344, 0.2863], ["Bi", "4e", 0.3801, 0.7301, 0.3188], ["V", "4e", 0.3669, 0.038, 0.5565], ["V", "4e", 0.3908, 0.5206, 0.558], ["Se", "4e", 0.0211, 0.2499, 0.4246], ["Se", "4e", 0.111, 0.2335, 0.1682], ["Se", "4e", 0.2086, 0.7483, 0.9563], ["Se", "4e", 0.4561, 0.7353, 0.1807], ["O", "4e", 0.0162, 0.5918, 0.8014], ["O", "4e", 0.0306, 0.5643, 0.3028], ["O", "4e", 0.0486, 0.7381, 0.1352], ["O", "4e", 0.104, 0.5604, 0.0506], ["O", "4e", 0.1088, 0.5564, 0.5543], ["O", "4e", 0.1966, 0.7434, 0.3948], ["O", "4e", 0.3063, 0.2461, 0.0371], ["O", "4e", 0.3064, 0.2219, 0.2091], ["O", "4e", 0.3031, 0.7317, 0.2309], ["O", "4e", 0.3625, 0.5591, 0.4708], ["O", "4e", 0.3649, 0.5552, 0.967], ["O", "4e", 0.3719, 0.0626, 0.3065], ["O", "4e", 0.3728, 0.0938, 0.8034], ["O", "4e", 0.4005, 0.0701, 0.6155], ["O", "4e", 0.4262, 0.0445, 0.1154], ["O", "4e", 0.4324, 0.7524, 0.5588]], "relaxed_in": "PBEsol", "starting_structure": "a measured one from the Crystallography Open Database", "before_relaxation": {"space_group": "P2_1/c", "cell": {"a": 6.782, "b": 7.176, "c": 27.047, "beta": 90.3}, "sites": [["Bi", "4e", 0.0743, 0.2338, 0.289], ["Bi", "4e", 0.3823, 0.7316, 0.3182], ["V", "4e", 0.3599, 0.0396, 0.5529], ["V", "4e", 0.387, 0.5223, 0.5569], ["Se", "4e", 0.0298, 0.249, 0.4252], ["Se", "4e", 0.1079, 0.2353, 0.1683], ["Se", "4e", 0.2087, 0.7496, 0.9566], ["Se", "4e", 0.4562, 0.7366, 0.1801], ["O", "4e", 0.0179, 0.5936, 0.8022], ["O", "4e", 0.0274, 0.5639, 0.3044], ["O", "4e", 0.0385, 0.7354, 0.1347], ["O", "4e", 0.0947, 0.5642, 0.0505], ["O", "4e", 0.1004, 0.5615, 0.5552], ["O", "4e", 0.209, 0.747, 0.3954], ["O", "4e", 0.2946, 0.2479, 0.0342], ["O", "4e", 0.3042, 0.2288, 0.2076], ["O", "4e", 0.3075, 0.7336, 0.2304], ["O", "4e", 0.3613, 0.5626, 0.4719], ["O", "4e", 0.3646, 0.5622, 0.9705], ["O", "4e", 0.3732, 0.0655, 0.3074], ["O", "4e", 0.3741, 0.0946, 0.8054], ["O", "4e", 0.3984, 0.0696, 0.612], ["O", "4e", 0.4186, 0.0487, 0.114], ["O", "4e", 0.4385, 0.7485, 0.5601]]}}, "values": {"volume_Å3_per_atom": 13.67, "density_g_per_cm3": 5.53, "formation_energy_eV_per_atom": -1.396, "band_gap_eV": 2.2, "least_direct_gap_eV": 2.42, "magnetic_order": "none"}, "measured": ["The calculation began from the structure of COD 4315916 (Li et al., Inorganic Chemistry, 2010, doi:10.1021/ic100462r)."], "notes_on_the_results": {"notes": ["Relaxed BiVO₂(SeO₃)₂: space group P2_1/c, 96 atoms in the primitive cell, 13.67 Å³ per atom, 5.53 g/cm³", "Neighbours: Bi1 and Bi2 have 9 O at 2.27 to 2.82 Å. V1 and V2 have 6 O (2 at 1.63 to 1.68, 3 at 1.92 to 2.08 and 1 at 2.38 to 2.51 Å, the nearest two 102 to 104° apart) [VO₆ octahedron, uneven bonds, angles 72 to 105°]. Se1, Se2, Se3 and Se4 have 3 O at 1.67 to 1.77 Å [SeO₃ trigonal pyramid]. O1 has 1 Se at 1.73 Å and 3 Bi (1 at 2.39, 1 at 2.74 and 1 at 2.82 Å). O2 has 1 Se at 1.73 Å and 3 Bi (1 at 2.41, 1 at 2.69 and 1 at 2.79 Å). O3 and O6 have 1 Se at 1.67 to 1.69 Å and 1 Bi at 2.29 to 2.42 Å (Se–O–Bi 142 to 146°). O4 and O5 have 1 Se at 1.73 to 1.74 Å and 1 V at 1.92 to 1.94 Å (Se–O–V 126 to 135°). O7 and O16 have 2 V (1 at 1.67 to 1.68 and 1 at 2.06 to 2.08 Å) (134 to 158° apart). O8 has 1 Se at 1.72 Å and 2 Bi at 2.27 and 2.64 Å. O9, O12 and O13 have 1 Se at 1.72 to 1.74 Å and 2 Bi at 2.35 to 2.59 Å. O10 and O11 have 1 Se at 1.76 to 1.77 Å and 2 V (1 at 1.94 and 1 at 2.38 to 2.51 Å). O14 and O15 have 1 V at 1.63 to 1.64 Å and 1 Bi at 2.57 to 2.72 Å (V–O–Bi 142 to 151°). The shortest V–V distance is 3.44 Å.", "The strongest bonds, judged by their lengths, form a three-dimensional network, which would be layers without the V–O bonds of 2.38 Å or more.", "DFT ends in this structure both from the starting structure and from a learned potential's guess.", "Formation energy: −1.396 eV per atom, from rhombohedral Bi (space group R-3m), bcc V (space group Im-3m), trigonal Se (space group P3_121) and O₂ molecules.", "Magnetism: no moments survive from a start with parallel spins.", "Band gap (PBEsol): 2.20 eV, indirect, from the zone-boundary point k = (0.5, 0.5, 0) to Γ. The least direct gap is 2.42 eV, at a point near k = (0, 0.29, 0). Spin–orbit coupling, which is left out, may narrow this gap. In our tests on 266 insulators with bismuth, pooled over methods from PBE and r²SCAN to hybrids and G₀W₀, it took 0.45 eV off the gap in the median, and up to 1.7. Here k is in the reciprocal axes of the conventional cell."]}, "run_times": {"this_calculation": ["The learned potential PET-OMat, first guess at the structure, which DFT may not use (96 atoms): 28 s on 4 vCPUs (Intel Xeon).", "PBEsol single point, 3 runs (96 atoms): from 34 s (32 k-points) to 45 s (12 k-points, spin-polarised) on 16 vCPUs, summing to 2.0 min.", "PBEsol relaxation, 2 runs (96 atoms): 39 s (9 k-points, 8 steps) and 58 s (12 k-points, 9 steps) on 16 vCPUs (AMD EPYC).", "PBEsol single point with band energies, 3 runs (96 atoms, 12 k-points): from 32 s (bands at 9 k-points) to 86 s (bands at 45 k-points) on 16 vCPUs, summing to 3.0 min.", "Together these used 1.8 vCPU-hours."]}}